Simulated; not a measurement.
{"formula": "Eu3ZnNb2O9", "space_group": "P-3m1", "property": "Mössbauer parameters", "of": {"nucleus": "151Eu"}, "method": {"name": "r²SCAN", "program": "dft", "known_error": "In our tests its isomer shifts missed 26 measured ones by 1.3 mm/s on average, of a range of 14."}, "notes": ["The parameters are for atoms at rest. Velocities are for the γ ray of 21.54 keV. The coupling is eQVzz, for the ground level's tabulated quadrupole moment Q of +903 mb (Stone, IAEA, INDC(NDS)-0833, 2021). A site's number counts its element's sites in the structure's order.", "The isomer shift is against EuF₃, from the density at the nucleus by a straight line that is fitted to the measured shifts of 26 sites. It spreads the shifts of Eu(II) about half as widely again as they are measured. For Eu(III) it has held only in oxides and a fluoride. Beside Cl and Br, r²SCAN left that ion partly divalent, and its shift 4 mm/s too low. We haven't compared this nucleus's calculated couplings with measured ones.", "Spin–orbit coupling is left out, which can move the gradients at and beside Eu. In our tests it moved some heavy elements' by next to nothing, and Bi's in Bi₂Se₃ by over half.", "The gradients are those of the magnetic state, whose order, uneven filling of the orbitals or slight distortion can give a site a gradient or an asymmetry that the structure's symmetry forbids.", "The line was fitted to shifts from −13.6 to +0.8 mm/s, so one outside that range may be further off.", "The remaining notes are on the crystal's structure and ground state.", "r²SCAN can make the volume of a compound of divalent Eu 5% too small.", "r²SCAN puts europium's filled 4f states too high, so the real gap may be much wider than r²SCAN's.", "r²SCAN can choose the wrong magnetic order, or give one to a crystal that really has none."], "structure": {"cell": {"a": 5.656, "c": 6.953}, "sites": [["Eu", "1a", 0, 0, 0], ["Eu", "2d", "1/3", "2/3", 0.3387], ["Zn", "1b", 0, 0, 0.5], ["Nb", "2d", "1/3", "2/3", 0.8223], ["O", "3e", 0.5, 0, 0], ["O", "6i", 0.1691, 0.8309, 0.6723]], "relaxed_in": "r²SCAN", "starting_structure": "a calculated one from the Open Quantum Materials Database"}, "values": {"sites": {"Eu1": {"isomer_shift_mm_per_s": -13.8, "quadrupole_coupling_mm_per_s": -3.63, "Vzz_1e21_V_per_m2": -2.88, "asymmetry": 0, "Vzz_axis": "along c"}, "Eu2": {"isomer_shift_mm_per_s": -14.0, "quadrupole_coupling_mm_per_s": 2.3, "Vzz_1e21_V_per_m2": 1.83, "asymmetry": 0, "Vzz_axis": "along c"}}, "mean_isomer_shift_mm_per_s": -13.9}, "ground_state": {"method": "r²SCAN", "program": "dft", "energy_above_hull_meV_per_atom": 43, "magnetic_order": "ferromagnetic"}, "notes_on_the_results": {"notes": ["No hyperfine field is given, since in our tests at Eu and Gd its contact part was 3 to 8 times the whole measured field."]}, "run_times": {"this_property": ["r²SCAN single point with electric field gradients (15 atoms, 288 k-points, spin-polarised): 23 s on 16 vCPUs (Intel Xeon)."]}}